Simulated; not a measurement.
{"formula": "KBi3O4Br2", "space_group": "Amm2", "property": "electric field gradients and quadrupole couplings", "method": {"name": "r²SCAN", "program": "dft", "known_error": "In our tests on 74 crystals, 83 quadrupole couplings of various elements lay typically 10% from the measured ones, and within 25% four times in five, though small ones can be far off."}, "notes": ["The gradients are for atoms at rest. Vzz is the tensor's principal value of largest size. A coupling is the size of eQVzz/h, for the isotope's tabulated quadrupole moment Q (Stone, IAEA, INDC(NDS)-0833, 2021, and for Bi arXiv:2503.19488). A site's number counts its element's sites in the structure's order. The gradients are calculated with harder PAW data than usual, which can change the gradients at elements other than Bi by about a tenth.", "Spin–orbit coupling is left out, which can move the gradients at and beside Bi. In our tests it moved some heavy elements' by next to nothing, and Bi's in Bi₂Se₃ by over half.", "The remaining notes are on the crystal's structure and ground state.", "With spin–orbit coupling a gap in r²SCAN is usually too narrow, so it needn't be nearer the real one than the gap without."], "structure": {"cell": {"a": 5.625, "b": 5.616, "c": 13.19}, "sites": [["K", "2a", 0, 0, 0], ["Bi", "2a", 0, 0, 0.2909], ["Bi", "2b", 0.5, 0, 0.4564], ["Bi", "2b", 0.5, 0, 0.7899], ["O", "8f", 0.2616, 0.2381, 0.3709], ["Br", "2a", 0, 0, 0.6403], ["Br", "2b", 0.5, 0, 0.1285]], "relaxed_in": "r²SCAN", "starting_structure": "a calculated one, made by putting other elements into a structure from the Materials Project or the Crystallography Open Database and relaxing it with the learned potential PET-OMat"}, "values": {"sites": {"K": {"Vzz_1e21_V_per_m2": 0.55, "asymmetry": 0.44, "isotope": "39K", "quadrupole_coupling_size_MHz": 0.807, "highest_NQR_line_MHz": 0.416}, "Bi1": {"Vzz_1e21_V_per_m2": -20.8, "asymmetry": 0.68, "Vzz_axis": "along c", "isotope": "209Bi", "quadrupole_coupling_size_MHz": 212, "highest_NQR_line_MHz": 34.0}, "Bi2": {"Vzz_1e21_V_per_m2": -43.9, "asymmetry": 0.0, "Vzz_axis": "along c", "isotope": "209Bi", "quadrupole_coupling_size_MHz": 448, "highest_NQR_line_MHz": 74.7}, "Bi3": {"Vzz_1e21_V_per_m2": -18.3, "asymmetry": 0.75, "Vzz_axis": "along c", "isotope": "209Bi", "quadrupole_coupling_size_MHz": 187, "highest_NQR_line_MHz": 29.7}, "O": {"Vzz_1e21_V_per_m2": -7.6, "asymmetry": 0.23, "isotope": "17O", "quadrupole_coupling_size_MHz": 4.7, "highest_NQR_line_MHz": 1.4}, "Br1": {"Vzz_1e21_V_per_m2": 2.6, "asymmetry": 0.56, "isotope": "79Br", "quadrupole_coupling_size_MHz": 19.4, "highest_NQR_line_MHz": 10.2}, "Br2": {"Vzz_1e21_V_per_m2": -2.4, "asymmetry": 0.74, "isotope": "79Br", "quadrupole_coupling_size_MHz": 17.9, "highest_NQR_line_MHz": 9.73}}}, "ground_state": {"method": "r²SCAN", "program": "dft", "energy_above_hull_meV_per_atom": 8, "magnetic_order": "none"}, "notes_on_the_results": {"notes": ["By Löwdin's projections, Bi1's p orbital along the axis of Vzz holds 0.66 electrons, and the two across it 0.54 each on average; Bi2's p orbital along the axis of Vzz holds 0.73 electrons, and the two across it 0.53 each on average; Bi3's p orbital along the axis of Vzz holds 0.65 electrons, and the two across it 0.54 each on average. These counts move charge from anions to cations, so they compare only between sites with like neighbours, and to about 0.03 electron. In our tests such counts followed large changes of a gradient, but not always those of about 10%.", "The remaining notes are on the crystal's structure and ground state.", "The crystal lies 8 meV per atom above another structure of this formula, one built by analogy with a form of LiBi₃O₄Br₂, in space group Cmcm.", "Without spin–orbit coupling, a wide gap in r²SCAN of an oxide of Bi is typically within about 10% of the measured edge of absorption."]}, "run_times": {"this_property": ["r²SCAN single point with electric field gradients (10 atoms, 200 k-points, 800 eV cutoff): 62 s on 4 vCPUs (Intel Xeon).", "r²SCAN single point (10 atoms, 200 k-points): 19 s on 4 vCPUs (Intel Xeon).", "Together these used 5.4 vCPU-minutes."]}}